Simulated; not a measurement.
{"formula": "Sr3GeO5", "space_group": "I4cm", "property": "Raman spectrum", "method": {"name": "harmonic modes at Γ, from force constants, Born charges and Raman tensors by perturbation theory in r²SCAN, with Placzek's formula for a powder's areas at 532 nm and 300 K, off resonance", "program": "The DFT code, with our own scripts for the modes, their symmetries and their areas", "known_error": "In our tests on 40 insulators, half of 110 measured Raman lines were met within 1.4%, and nine in ten within 7%; the line of largest area was the one that is measured strongest in 8 of 10 crystals (whose spectra we took from memory), and no efficiency was set against a measured one."}, "notes": ["Strongest means of largest area. Widths aren't calculated, and a narrow line may stand taller.", "Only a few kinds of bond are examined in naming a mode's motion, so it may also stretch others.", "Stability away from Γ wasn't calculated.", "The remaining notes are on the crystal's structure and ground state.", "The gap in r²SCAN is typically 20 to 30% too narrow, by our tests."], "caution": "Some of these results are doubtful; see the notes after them.", "values": {"lines_allowed_by_symmetry": 32, "strongest_line_cm-1": 788, "strongest_line_percent_of_area": 45, "strongest_line_efficiency_1e-9_per_cm_per_sr": 110, "total_efficiency_1e-9_per_cm_per_sr": 240, "lines": [{"frequency_cm-1": 79, "symmetry": "A1", "area_percent_of_strongest": 8, "kinetic_energy_and_motion": "Sr 71%, O 22%"}, {"frequency_cm-1": 82, "symmetry": "E", "area_percent_of_strongest": 1, "kinetic_energy_and_motion": "Sr 66%, O 34%"}, {"frequency_cm-1": 88, "symmetry": "E", "area_percent_of_strongest": 3, "kinetic_energy_and_motion": "Sr 70%, O 29%"}, {"frequency_cm-1": 95, "symmetry": "B1", "area_percent_of_strongest": 7, "kinetic_energy_and_motion": "Sr 100%"}, {"frequency_cm-1": 108, "symmetry": "E", "area_percent_of_strongest": 3, "kinetic_energy_and_motion": "Sr 54%, O 37%"}, {"frequency_cm-1": 109, "symmetry": "E", "area_percent_of_strongest": 11, "kinetic_energy_and_motion": "Sr 47%, Ge 36%, O 17%"}, {"frequency_cm-1": 111, "symmetry": "B1", "area_percent_of_strongest": "<1", "kinetic_energy_and_motion": "O 100%; turns GeO₄ groups"}, {"frequency_cm-1": 140, "symmetry": "B2", "area_percent_of_strongest": "<1", "kinetic_energy_and_motion": "Sr 100%"}, {"frequency_cm-1": 147, "symmetry": "E", "area_percent_of_strongest": "<1", "kinetic_energy_and_motion": "Sr 52%, O 31%, Ge 17%"}, {"frequency_cm-1": 148, "symmetry": "A1", "area_percent_of_strongest": 8, "kinetic_energy_and_motion": "Sr 99%"}, {"frequency_cm-1": 163, "symmetry": "B2", "area_percent_of_strongest": "<1", "kinetic_energy_and_motion": "Sr 49%, Ge 37%"}, {"frequency_cm-1": 163, "symmetry": "E", "area_percent_of_strongest": "<1", "kinetic_energy_and_motion": "O 50%, Sr 42%"}, {"frequency_cm-1": 176, "symmetry": "E", "area_percent_of_strongest": "<1", "kinetic_energy_and_motion": "Sr 85%"}, {"frequency_cm-1": 184, "symmetry": "E", "area_percent_of_strongest": 5, "kinetic_energy_and_motion": "O 77%; turns GeO₄ groups"}, {"frequency_cm-1": 190, "symmetry": "A1", "area_percent_of_strongest": "<1", "kinetic_energy_and_motion": "O 46%, Sr 38%, Ge 16%"}, {"frequency_cm-1": 231, "symmetry": "B2", "area_percent_of_strongest": "<1", "kinetic_energy_and_motion": "Sr 47%, O 31%, Ge 22%"}, {"frequency_cm-1": 231, "symmetry": "A1", "area_percent_of_strongest": 1, "kinetic_energy_and_motion": "O 73%, Sr 20%"}, {"frequency_cm-1": 246, "symmetry": "B1", "area_percent_of_strongest": 17, "kinetic_energy_and_motion": "O 100%; bends GeO₄ groups"}, {"frequency_cm-1": 286, "symmetry": "B2", "area_percent_of_strongest": "<1", "kinetic_energy_and_motion": "O 100%; bends GeO₄ groups"}, {"frequency_cm-1": 302, "symmetry": "E", "area_percent_of_strongest": 1, "kinetic_energy_and_motion": "O 72%, Ge 26%"}, {"frequency_cm-1": 325, "symmetry": "E", "area_percent_of_strongest": "<1", "kinetic_energy_and_motion": "O 89%"}, {"frequency_cm-1": 363, "symmetry": "A1", "area_percent_of_strongest": "<1", "kinetic_energy_and_motion": "O 58%, Ge 35%; bends GeO₄ groups"}, {"frequency_cm-1": 369, "symmetry": "E", "area_percent_of_strongest": 19, "kinetic_energy_and_motion": "O 71%, Ge 22%; bends GeO₄ groups"}, {"frequency_cm-1": 379, "symmetry": "A1", "area_percent_of_strongest": 3, "kinetic_energy_and_motion": "O 100%; bends GeO₄ groups"}, {"frequency_cm-1": 394, "symmetry": "E", "area_percent_of_strongest": "<1", "kinetic_energy_and_motion": "O 91%"}, {"frequency_cm-1": 403, "symmetry": "B2", "area_percent_of_strongest": 1, "kinetic_energy_and_motion": "O 71%, Ge 24%; bends GeO₄ groups"}, {"frequency_cm-1": 737, "symmetry": "E", "area_percent_of_strongest": 22, "kinetic_energy_and_motion": "O 82%, Ge 18%; stretches Ge–O antisymmetrically"}, {"frequency_cm-1": 750, "symmetry": "E", "area_percent_of_strongest": "<1", "kinetic_energy_and_motion": "O 86%; stretches Ge–O antisymmetrically"}, {"frequency_cm-1": 765, "symmetry": "A1", "area_percent_of_strongest": "<1", "kinetic_energy_and_motion": "O 81%, Ge 19%; stretches Ge–O antisymmetrically"}, {"frequency_cm-1": 770, "symmetry": "B2", "area_percent_of_strongest": 7, "kinetic_energy_and_motion": "O 83%, Ge 17%; stretches Ge–O antisymmetrically"}, {"frequency_cm-1": 788, "symmetry": "A1", "area_percent_of_strongest": 100, "kinetic_energy_and_motion": "O 100%; stretches Ge–O symmetrically"}, {"frequency_cm-1": 790, "symmetry": "B2", "area_percent_of_strongest": "<1", "kinetic_energy_and_motion": "O 100%; stretches Ge–O symmetrically"}], "optical_modes_by_where_symmetry_allows_them": {"Raman": "3B1 + 7B2", "Raman and infrared": "8A1 + 14E", "neither Raman nor infrared": "5A2"}, "mean_electronic_permittivity": 3.41}, "structure": {"cell": {"a": 6.878, "c": 11.27}, "sites": [["Sr", "4a", 0, 0, 0], ["Sr", "8c", 0.1804, 0.6804, 0.2411], ["Ge", "4b", 0.5, 0, 0.4899], ["O", "4a", 0, 0, 0.2303], ["O", "8c", 0.1406, 0.6406, 0.5869], ["O", "8c", 0.1407, 0.6407, 0.8928]], "relaxed_in": "r²SCAN", "starting_structure": "a calculated one from the Materials Project"}, "ground_state": {"method": "r²SCAN", "program": "dft", "energy_above_hull_meV_per_atom": 24, "magnetic_order": "none"}, "notes_on_the_results": {"notes": ["In the vibration at 788 cm⁻¹, with the largest move of an atom taken as 0.1 Å, the first-order changes of length include +0.10 Å for Ge–O (1.75 Å long) and −0.10 to 0.00 Å for Sr–O (2.44 to 2.92 Å long, and changing most at 2.44).", "For the three strongest lines, the sites with at least 15% of the kinetic energy are: O3 (51%) and O2 (49%) in the A1 line at 788 cm⁻¹; O3 (41%), O2 (41%) and Ge (18%) in the E line at 737 cm⁻¹; O3 (36%), O2 (33%) and Ge (22%) in the E line at 369 cm⁻¹. An element's sites are numbered in the structure's order.", "The lowest frequency is too near zero to tell whether the crystal would distort, since for such a vibration a real one under 20 cm⁻¹ can't be told from an imaginary one.", "Polar modes are given at their transverse frequencies, with only the Raman area that is scattered within about 15 cm⁻¹ of those. Their longitudinal and oblique waves scatter at other frequencies, up to 825 cm⁻¹, and are left out of the lines, the total and the shares.", "The remaining notes are on the crystal's structure and ground state.", "Another structure of this formula, one from the Materials Project in space group P4/ncc, lies 18 meV per atom below the crystal."]}, "run_times": {"this_property": ["r²SCAN DFPT Γ-point phonons, permittivity and Born charges with their ground state (18 atoms, 32 k-points, further k-points of its own for the field's response): 42 s on 16 vCPUs (AMD EPYC).", "r²SCAN DFPT Raman tensors and χ⁽²⁾ with their ground state (18 atoms, 3×3×3 k-mesh, further k-points of its own for the field's response): 78 s on 16 vCPUs (AMD EPYC).", "Together these used 32 vCPU-minutes."]}}